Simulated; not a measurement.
{"property": "formation energy and charge levels of a defect in a 2D semiconductor or insulator", "host": "monolayer PtS₂ (1T)", "formula": "PtS2", "defect": "an adatom of Ag", "symbol": "Ag_ad", "series": ["Adatoms on monolayer PtS₂, with what is put in changing", "Monolayers with Ag as an adatom, with the host changing"], "method": "Plane-wave PAW DFT in our DFT code, on a free-standing monolayer that repeats only in its plane, with no symmetry and no vibrations. r²SCAN+rVV10 made 79 rough relaxations in a cell of 36 sites at one k-point, from different sites, remade bonds, random moves and net spins, and from the lowest neutral shapes among 120 relaxations in a learned potential. The search had no starts from the learned potential PET-MAD. In 3,051 other cases its starts gave a neutral form over 0.1 eV (4% of a typical gap) below the other first starts' in 1.0%, and such a form of another defect in 2.4%. That test covered only neutral states. r²SCAN+rVV10 relaxed the lowest few at each charge in the main cell of 75 sites at Γ, and HSE06, which has no dispersion here, relaxed the lowest few of those, and each charge's shape at the next. r²SCAN+rVV10 also tried HSE06's lowest. rev-vdW-DF2 relaxed only r²SCAN+rVV10's lowest, or failing that HSE06's. Each of these three functionals has its own lattice, which is held. Forces were brought under 0.025 eV/Å. The charges from −2 to +2 were tried. The screened hybrid is a single point on HSE06's structure. It is r²SCAN with a share of exact exchange that follows the sheet's calculated screening, from 7% at short range to 100% at long range. Spin–orbit coupling is only in the values that name it, which are single points with any moment along the normal. Each listed charge's lowest state in the main cell was tested by our DFT code's search for lower electronic states. A charged cell is corrected to a lone defect by our own form of the dielectric-slab correction (after Komsa and others, Phys. Rev. X 4, 031044), with r²SCAN+rVV10's static polarisabilities and the far atoms' potentials.", "lab_check_and_known_error": "This kind missed its lab check for levels, sites and ionisation energies, and passed it for the type of doping. The levels were measured by tunnelling in Mo and W dichalcogenides on substrates, while these sheets are free, and are themselves uncertain by 0.1 to 0.35 eV. With spin–orbit shifts added, HSE06's one-electron levels missed 21 measured depths by 0.30 eV on average (14% of the gap, against a mark of 10%), mostly by being shallower, and ordered 87% of clearly different pairs rightly. Its charge transition levels missed 12 by 0.29 eV (15%), the screened hybrid's by 0.27 (14%), and both ordered only 55% rightly. HSE06 had the measured type of doping in 24 of 26 cases, and the site, shape or spin in 10 of 14, some of them measured on thicker crystals, and two hosts' ionisation energies missed by 3% on average. Before doubtful measurements were set aside those were 25 of 29, 10 of 15 and, for three hosts, 6%. No formation energy was checked against a measurement. In r²SCAN+rVV10, and mostly in Mo and W dichalcogenides, a cell about twice as large moved formation energies and levels by 0.02 eV on average (under 1% of the mean energy or gap), though a shallow carrier's can move by 0.2. In that functional VASP repeated 49 formation energies to 0.02 eV on average (0.7% of their mean size), and 99 levels to under 0.01 eV (0.3% of the gap). In 59 cases from across this kind, a search with three times the starts found an HSE06 state that was over 0.1 eV lower (4% of a typical gap) at 10 of 195 charges, by up to 0.85 eV, though at none in a Mo or W dichalcogenide.", "definitions": "A defect counts as named while its guests stay near their sites and no other atom leaves its own by most of a bond. Other defects of the same atoms, such as swaps, weren't searched in full. Charge transition levels are thermodynamic, between the lowest shapes and spins found at each charge, and include the weakly screened energy of charging a sheet in vacuum. Of the band gaps, only the screened hybrid's and G₀W₀'s have that energy too, so a level just beyond another method's edge (a negative depth) can be inside a free sheet's gap. The screened hybrid's depths can be a few tenths of an eV too large, as its gap is mostly wider than G₀W₀'s and lacks spin–orbit coupling. A substrate or a dielectric would narrow the gap, and make donors and acceptors shallower. A carrier spreads over the cell if its mean weight on the outer half of the atoms is over 60% of that on all. A charge that is only such a carrier isn't counted, and a method that doesn't hold a charge has no value for its levels. A defect that is positive at mid-gap acts as a donor, and one that is negative as an acceptor, while a neutral one may still be a deep trap. There two charges are given where a level lies within 0.1 eV, and a neutral defect's spread carrier counts as given up. The screening length is 2π times the in-plane polarisability. One-electron levels are Kohn–Sham eigenvalues above that method's valence band, aligned by the far atoms with no charge correction. They're among the ten bands on either side of the last filled one, less those that spread over the cell. Without spin or spin–orbit coupling each holds two electrons. HSE06's solid reservoirs have r²SCAN+rVV10's cells, which are scaled to its own minimum unless they hold layers, chains or molecules. In a limit that is rich in one of the host's elements, the monolayer sets the other's, and no further compound is considered. A method in which the monolayer is unstable against its elements has no such limits. Heights count from the bent sheet, and nearest atoms are in Å from the defect's middle, with z along the normal. Moments are Hirshfeld's. A small v is a vacancy.", "notes": ["HSE06 suits metals poorly, so its formation energies that rest on metallic Pt are less sure, though the levels don't rest on that. In HSE06, r²SCAN+rVV10 and rev-vdW-DF2 that metal has a cohesion of about 4.9, 6.1 and 5.9 eV an atom.", "Ag_ad(-1) is counted, in r²SCAN+rVV10 and the runs that start from it, with another shape. There: One Ag lies 1.71 Å beyond the sheet's outer plane of atoms, in line with a site of S on the sheet's far side along the normal, with 3 S at 2.59 Å.", "At the charge +2, r²SCAN+rVV10 didn't hold a further hole at the defect.", "In HSE06 the level to the charge -2 lies well inside the conduction band, and isn't listed.", "In HSE06 the charge -1 is stable over less than 0.15 eV, which is within the method's error."], "host_values": {"lattice_constants_Å": {"HSE06": [3.525], "r²SCAN+rVV10": [3.524], "rev-vdW-DF2": [3.551]}, "bonds_in_HSE06_Å": {"Pt–S": [2.38]}, "band_gap_eV": {"HSE06": 2.69, "screened hybrid": 3.16, "r²SCAN+rVV10": 2.06, "rev-vdW-DF2": 1.76, "r²SCAN+rVV10 with spin–orbit coupling": 2.02, "G₀W₀ from r²SCAN, on HSE06's structure": 3.03}, "valence_band_from_the_vacuum_eV": {"HSE06": -7.02, "screened hybrid": -7.26, "r²SCAN+rVV10": -6.68, "rev-vdW-DF2": -6.56, "r²SCAN+rVV10 with spin–orbit coupling": -6.6}, "static_screening_length_in_r²SCAN+rVV10_Å": 37.1, "carriers_trapped_by_the_perfect_sheet": {"about": "In the same cells and methods, the sheet with no defect was searched for a pair of holes or of electrons that traps itself, from joined atoms and broken bonds, and in HSE06 for a single carrier, from a few distortions. A positive depth means that they are lower trapped than in the band, and a negative one that the state is metastable. No barrier to trapping was calculated, and none of this was checked against a measurement.", "states": [{"carriers": "an electron", "structure_in_HSE06": "No bond is made or broken. The largest moment is 0.37 μB, on Pt.", "transition": "(0/-1)", "below_the_conduction_band_eV": {"HSE06": -0.29, "screened hybrid": 0.0}}, {"carriers": "a hole", "structure_in_HSE06": "No bond is made or broken. The largest moment is 0.27 μB, on S.", "transition": "(+1/0)", "above_the_valence_band_eV": {"HSE06": -0.38}}]}, "formation_energy_eV_per_formula_unit": {"HSE06": -1.43, "r²SCAN+rVV10": -1.1, "rev-vdW-DF2": -0.99}}, "formation_energy_when_neutral_eV": {"from fcc Ag": {"HSE06": 1.53, "r²SCAN+rVV10": 1.72, "rev-vdW-DF2": 1.55}}, "energy_released_as_the_free_neutral_atom_joins_the_sheet_eV": {"HSE06": 0.85, "r²SCAN+rVV10": 1.45, "rev-vdW-DF2": 1.21}, "charge_with_the_Fermi_level_at_mid_gap": {"HSE06": "+1", "screened hybrid": "+1", "r²SCAN+rVV10": "+1", "rev-vdW-DF2": "+1 or 0"}, "charges_stable_within_the_gap": {"HSE06": [1, 0, -1], "screened hybrid": [1, 0, -1]}, "charge_transition_levels": [{"transition": "(+1/0)", "from_the_vacuum_eV": {"HSE06": -5.38, "screened hybrid": -5.48, "r²SCAN+rVV10": -5.53, "rev-vdW-DF2": -5.67, "r²SCAN+rVV10 with spin–orbit coupling": -5.52}, "above_the_valence_band_eV": {"HSE06": 1.63, "screened hybrid": 1.78, "r²SCAN+rVV10": 1.15, "rev-vdW-DF2": 0.89, "r²SCAN+rVV10 with spin–orbit coupling": 1.08}, "below_the_conduction_band_eV": {"HSE06": 1.05, "screened hybrid": 1.38, "r²SCAN+rVV10": 0.92, "rev-vdW-DF2": 0.87, "r²SCAN+rVV10 with spin–orbit coupling": 0.93}}, {"transition": "(0/-1)", "caution": "Some of these results are doubtful; see the notes after them.", "from_the_vacuum_eV": {"HSE06": -4.42, "screened hybrid": -4.41, "r²SCAN+rVV10": -4.57, "rev-vdW-DF2": -4.74, "r²SCAN+rVV10 with spin–orbit coupling": -4.55}, "above_the_valence_band_eV": {"HSE06": 2.59, "screened hybrid": 2.85, "r²SCAN+rVV10": 2.11, "rev-vdW-DF2": 1.82, "r²SCAN+rVV10 with spin–orbit coupling": 2.05}, "below_the_conduction_band_eV": {"HSE06": 0.09, "screened hybrid": 0.31, "r²SCAN+rVV10": -0.04, "rev-vdW-DF2": -0.06, "r²SCAN+rVV10 with spin–orbit coupling": -0.03}, "notes_on_the_results": {"caution": ["The defect overlaps its images, so this value depends on the cell's size. In r²SCAN+rVV10 it moves by +0.15 eV from Γ to the zone's boundary. At the charge -1, r²SCAN+rVV10 has another shape or spin than HSE06, and rev-vdW-DF2 starts from that."]}}], "agreement_of_the_methods": "HSE06, r²SCAN+rVV10 and rev-vdW-DF2 agree on the sign of the formation energy from the elements, and span 0.19 eV, or 11% of the largest. HSE06, screened hybrid, r²SCAN+rVV10 and rev-vdW-DF2 agree on its charge at mid-gap, though a level lies close to there. From the vacuum, the 4 functionals' (+1/0) levels span 0.29 eV, or 11% of HSE06's gap. From the vacuum, the 4 functionals' (0/-1) levels span 0.33 eV, or 12% of HSE06's gap.", "states": [{"charge": 1, "method": "HSE06", "net_spin_μB": 0, "structure": "One Ag lies 1.81 Å beyond the sheet's outer plane of atoms, in line with a site of S on the sheet's far side along the normal, with 3 S at 2.69 (×2) and 2.70 Å.", "Bader_charges_e": ["Ag +0.61"], "one_electron_levels_in_the_gap_eV": {"HSE06": ["2.19: empty, 50% on S, 33% on Pt, 17% on Ag"], "r²SCAN+rVV10 with spin–orbit coupling": ["1.52 (×2): empty"]}, "charge_correction_eV": 0.98, "nearest_atoms": ["Ag 0.00 0.00 3.04", "S 0.01 -1.98 1.23", "S -1.72 1.01 1.23", "S 1.73 1.01 1.23", "Pt -1.76 -1.01 -0.02", "Pt 1.77 -1.01 -0.02", "Pt 0.01 2.05 -0.02"], "next_states_found": [{"higher_by_eV": {"HSE06": 0.02}, "net_spin_μB": 0, "structure": "One Ag lies 1.78 Å beyond the sheet's outer plane of atoms, in line with a site of Pt along the normal, with 3 S at 2.69 Å and 1 Pt at 3.08 Å."}]}, {"charge": 0, "method": "HSE06", "net_spin_μB": 1, "structure": "One Ag lies 1.79 Å beyond the sheet's outer plane of atoms, in line with a site of S on the sheet's far side along the normal, with 3 S at 2.67 Å.", "largest_moments_μB": ["Ag 0.17", "Pt 0.12", "Pt 0.12", "Pt 0.12", "S 0.08", "S 0.08", "S 0.08"], "Bader_charges_e": ["Ag +0.44"], "one_electron_levels_in_the_gap_eV": {"HSE06": ["1.84: up, filled, 50% on S, 33% on Pt, 17% on Ag", "2.36: down, empty, 50% on S, 35% on Pt, 16% on Ag"], "r²SCAN+rVV10 with spin–orbit coupling": ["1.42: filled", "1.67: empty"]}, "nearest_atoms": ["Ag 0.00 0.00 3.06", "S 1.73 1.00 1.29", "S 0.00 -2.00 1.28", "S -1.74 1.00 1.29", "Pt 1.76 -1.02 0.03", "Pt 0.00 2.04 0.04", "Pt -1.77 -1.02 0.03"], "next_states_found": [{"higher_by_eV": {"HSE06": 0.21}, "net_spin_μB": 1, "structure": "One Ag lies 1.48 Å beyond the sheet's outer plane of atoms, with 3 S at 2.47 and 2.71 (×2) Å and 1 Pt at 2.86 Å. Of the host's atoms, these have drawn apart: Pt–S from 2.38 to 3.09 Å."}, {"higher_by_eV": {"HSE06": 0.22}, "net_spin_μB": 1, "structure": "One Ag lies 1.83 Å beyond the sheet's outer plane of atoms, in line with a site of Pt along the normal, with 3 S at 2.70 and 2.73 (×2) Å and 1 Pt at 3.10 Å."}]}, {"charge": -1, "method": "HSE06", "net_spin_μB": 0, "structure": "One Ag lies 1.35 Å beyond the sheet's outer plane of atoms, with 3 S at 2.43 and 2.72 (×2) Å and 1 Pt at 2.77 Å. Of the host's atoms, these have drawn apart: Pt–S from 2.38 to 2.86 Å and Pt–S from 2.38 to 3.36 Å. The sheet bends by 0.2 Å across the cell.", "Bader_charges_e": ["Ag +0.46"], "one_electron_levels_in_the_gap_eV": {"HSE06": ["0.05 (×2): filled, 74% on S, 26% on Pt", "0.30 (×2): filled, 63% on S, 36% on Pt", "0.46: filled, 69% on S, 18% on Pt, 13% on Ag", "1.41: filled, 61% on S, 37% on Pt"], "r²SCAN+rVV10 with spin–orbit coupling": ["0.02 (×2): filled", "1.56 (×2): filled"]}, "charge_correction_eV": 0.74, "nearest_atoms": ["Ag 0.00 0.00 2.56", "S -1.98 -1.15 1.75", "S 0.46 2.22 1.06", "S 2.16 -0.72 1.06", "Pt 0.40 0.23 -0.18"], "next_states_found": [{"higher_by_eV": {"HSE06": 0.01}, "net_spin_μB": 0, "structure": "One Ag lies 1.79 Å beyond the sheet's outer plane of atoms, in line with a site of S on the sheet's far side along the normal, with 3 S at 2.65 Å."}]}], "lowest_neutral_shapes_of_the_search": [{"method": "r²SCAN+rVV10, roughly, in the small cell", "above_the_lowest_eV": 0.0, "net_spin_μB": 1, "structure": "One Ag lies 1.71 Å beyond the sheet's outer plane of atoms, in line with a site of S on the sheet's far side along the normal, with 3 S at 2.60 and 2.62 (×2) Å."}, {"method": "r²SCAN+rVV10, roughly, in the small cell", "above_the_lowest_eV": 0.18, "net_spin_μB": 1, "structure": "One Ag lies 1.73 Å beyond the sheet's outer plane of atoms, in line with a site of Pt along the normal, with 3 S at 2.64 (×2) and 2.66 Å and 1 Pt at 3.02 Å."}, {"method": "r²SCAN+rVV10, roughly, in the small cell", "above_the_lowest_eV": 0.34, "net_spin_μB": 1, "structure": "One Ag lies 1.39 Å beyond the sheet's outer plane of atoms, with 3 S at 2.43, 2.64 and 2.67 Å and 1 Pt at 2.80 Å. Of the host's atoms, these have drawn apart: Pt–S from 2.39 to 3.14 Å."}], "run_times": ["r²SCAN+rVV10 single point in our DFT code (36 atoms): 13 s on 4 vCPUs (AMD EPYC).", "r²SCAN+rVV10 rough relaxations of the search, up to eight in turn, in our DFT code, 15 runs (37 atoms): 32 to 2,647 s each on 4 vCPUs (AMD EPYC 9755).", "relaxations with a learned potential, and not DFT (37 atoms): 5 s on one shared H100.", "r²SCAN+rVV10 single point in our DFT code, 6 runs (75 to 76 atoms): 23 to 109 s each on 16 vCPUs (AMD EPYC, AMD EPYC 9755, Intel Xeon 6975P-C).", "r²SCAN+rVV10 relaxation in our DFT code, 12 runs (76 atoms): 60 to 292 s each on 16 vCPUs (AMD EPYC 9755, Intel Xeon Platinum 8488C).", "HSE06 single point in our DFT code (75 atoms): 12 s on one H200.", "HSE06 relaxation in our DFT code, 8 runs (76 atoms): 10 to 22 s each on one H100.", "HSE06 search for a lower electronic state in our DFT code, 6 runs (76 atoms): 20 to 37 s each on one H100.", "r²SCAN+rVV10 search for a lower electronic state in our DFT code, 5 runs (76 atoms): 199 to 430 s each on 16 vCPUs (AMD EPYC 9755, Intel Xeon 6975P-C).", "screened hybrid single point in our DFT code (75 atoms): 20 s on one H200.", "screened hybrid single point with a search for a lower electronic state in our DFT code, 4 runs (76 atoms): 29 to 71 s each on one H100.", "rev-vdW-DF2 single point in our DFT code (75 atoms): 12 s on 16 vCPUs (AMD EPYC).", "rev-vdW-DF2 relaxation with a search for a lower electronic state in our DFT code, 4 runs (76 atoms): 44 to 157 s each on 16 vCPUs (AMD EPYC 9755, Intel Xeon 6975P-C, Intel Xeon Platinum 8488C).", "r²SCAN+rVV10 spin–orbit single point in our DFT code (75 atoms): 12 s on one H200.", "r²SCAN+rVV10 spin–orbit single point with a search for a lower electronic state in our DFT code, 4 runs (76 atoms): 21 to 25 s each on one H100."]}